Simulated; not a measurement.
{"formula": "Si3N4", "space_group": "P6_3/m", "property": "a dopant's or impurity's charge states, levels and formation energy", "of": {"defect": "interstitial H"}, "series": ["Guests between the atoms in Si3N4 (P6_3/m)", "H between the atoms in different crystals"], "results": {"r²SCAN": {"method": {"name": "r²SCAN supercell at one k-point, searched from several starting structures in PBEsol, corrected for its size, and set against HSE06's band edges, with the energies of the states that are stable or nearly so from a larger supercell of 168 atoms", "program": "VASP 6.6.1 for the supercells and the alignment of the band edges, and our DFT code for the host's permittivities, gap in HSE06 and competing phases, with our own scripts for the search, the relaxations and the size correction", "known_error": "As it's run here, 10 levels of interstitial hydrogen were 0.07 eV from measured ones on average, or 25% of their mean depth, and mostly too deep. The tests of the method as it's run here weren't blind: the calculation, and our rules for which values count, were refined after results on those cases had been seen, though nothing was fitted to them. With earlier builds and no larger supercell, a blind test passed our mark on hydrogen in eight semiconductors, whose depths were 0.07 eV from measured ones on average (17% of the mean depth). In wide gaps hydrogen came out deep where a shallow state is also seen. Formation energies were checked only for 8 interstitial 3d metals in Si, and were 0.43 eV (16%) from measured ones on average, and mostly too low.", "formation_energies": "They are VASP's, all lowered by 0.02 eV, which is our DFT code's difference from it on single points at a charge of +1, each with its own elements. That is because VASP's PAW files here are lighter."}, "values": {"host_band_gap_in_HSE06_eV": 5.77, "stable_charges": [1, -1], "transition_levels": [{"charges": "+1/-1", "above_valence_band_eV": 3.36, "below_conduction_band_eV": 2.41}], "formation_energy_with_fermi_level_at_valence_band_top_eV": {"+1": -0.7, "-1": 6.03}, "formation_energy_with_fermi_level_in_mid_gap_eV": 2.19, "growth_for_these_energies": {"favours_the_defect": "most", "chemical_potentials_from_elements_at_0_K_eV": {"H": -0.71}, "in_equilibrium_with": ["H₂ gas at 1000 K and 1 bar"]}}, "bader_charges": {"method": "Bader's partition of r²SCAN's density in our DFT code, on VASP's structures and spins, in units of e. They are usually much smaller than formal charges.", "by_the_cell's_charge": {"+1": {"guest": 0.45, "nearest_neighbours": [{"element": "N", "count": 1, "mean_charge": -2.16, "in_the_perfect_crystal": -2.41}]}, "−1": {"guest": -0.8, "nearest_neighbours": [{"element": "Si", "count": 2, "mean_charge": 3.21, "in_the_perfect_crystal": 3.22}]}}}, "second_code": {"method": "Our DFT code repeated the stable states in r²SCAN as single points on VASP's structures and spins, with its own PAW files and its own energies of the elements. It then searched each for a lower electronic state, with the spin free and the atoms held. The structures, the band edges, any change in a larger supercell and any hydrogen-like estimate are taken from the first calculation, so those aren't checked.", "levels_above_valence_band": {"(+1/−1)": {"VASP_eV": 3.36, "dft_eV": 3.36, "difference_as_percent_of_the_gap": 0.1}}, "formation_energy_from_the_elements_in_mid_gap": {"VASP_eV": 1.5, "dft_eV": 1.48, "difference_as_percent": -1.1}, "search_by_charge": {"+1": "It found no state more than 0.05 eV lower.", "−1": "It found no state more than 0.05 eV lower."}}}, "HSE06": {"method": {"name": "HSE06 supercell at one k-point, with the atoms relaxed from where r²SCAN left them after a search in PBEsol, and corrected for its size, with r²SCAN's changes of energy in a larger supercell of 168 atoms", "program": "Our DFT code, after the semilocal runs in VASP 6.6.1, with our own scripts for the search, the relaxations and the size correction", "known_error": "As it's run here, 10 levels of interstitial hydrogen were 0.06 eV from measured ones on average, or 23% of their mean depth. The tests of the method as it's run here weren't blind: the calculation, and our rules for which values count, were refined after results on those cases had been seen, though nothing was fitted to them. With an earlier build of VASP, no larger supercell and the atoms held, a blind test passed our mark on hydrogen in eight semiconductors, whose depths were 0.09 eV from measured ones on average (20% of the mean depth). In wide gaps hydrogen came out deep where a shallow state is also seen."}, "values": {"host_band_gap_eV": 5.77, "stable_charges": [1, -1], "transition_levels": [{"charges": "+1/-1", "above_valence_band_eV": 3.32, "below_conduction_band_eV": 2.45}]}}, "DD-RSH-CAM": {"method": {"name": "DD-RSH-CAM supercell at one k-point, with the atoms relaxed from where r²SCAN left them after a search in PBEsol, and corrected for its size, with r²SCAN's changes of energy in a larger supercell of 168 atoms", "program": "Our DFT code, after the semilocal runs in VASP 6.6.1, with our own scripts for the search, the relaxations and the size correction", "known_error": "As it's run here, 10 levels of interstitial hydrogen were 0.18 eV from measured ones on average, or 67% of their mean depth, and mostly too deep. We count that as a miss. The tests of the method as it's run here weren't blind: the calculation, and our rules for which values count, were refined after results on those cases had been seen, though nothing was fitted to them. With an earlier build of VASP, no larger supercell and the atoms held, a blind test passed our mark on hydrogen in eight semiconductors, whose depths were 0.13 eV from measured ones on average (29% of the mean depth). In wide gaps hydrogen came out deep where a shallow state is also seen."}, "values": {"host_band_gap_eV": 6.87, "stable_charges": [1, -1], "transition_levels": [{"charges": "+1/-1", "above_valence_band_eV": 4.01, "below_conduction_band_eV": 2.86}]}}}, "agreement": "The functionals r²SCAN, HSE06 and DD-RSH-CAM agree that this defect can turn positive (a donor level) or negative (an acceptor level), and that it is stable at a charge of +1 and −1. A level counts here however deep it is, and needn't dope the crystal. The one level that can be compared is (+1/−1): r²SCAN, HSE06 and DD-RSH-CAM put it 58%, 58% and 58% of the way up their gaps, and differ by under 1% of the gap. These results aren't independent: the hybrids start from r²SCAN's structures and spins, or from each other's, and try no other charge, and r²SCAN takes HSE06's band edges.", "formation_energy_from_the_elements_in_mid_gap": {"about": "The guest comes from its element at 0 K, and any atom that it replaces returns to its own, so no compound limits their chemical potentials. The Fermi level is in the middle of HSE06's gap, and each method has its own lowest charge there. The elements have r²SCAN's structures and magnetic orders in each method, but for weak moments and moves worth under 0.05 eV, and any change that r²SCAN found in a larger supercell is added in each. Unless it's noted otherwise, the r²SCAN and rev-vdW-DF2 values are VASP's, shifted by our DFT code's difference from it on single points in r²SCAN. The HSE06 value comes from the same code and supercells as its levels, with no dispersion forces. The rev-vdW-DF2 value comes from single points in VASP on r²SCAN's structures and spins, at each charge within 0.5 eV of the lowest in r²SCAN. HSE06's and rev-vdW-DF2's formation energies haven't been checked against measurements.", "r²SCAN": {"program": "VASP, shifted towards our DFT code", "charge": 1, "energy_eV": 1.48}, "HSE06": {"program": "our DFT code", "charge": 1, "energy_eV": 1.48, "by_charge_with_fermi_level_at_valence_band_top_eV": {"+1": -1.41, "−1": 5.24}}, "rev-vdW-DF2": {"program": "VASP, shifted towards our DFT code", "charge": 1, "energy_eV": 1.56}, "agreement": {"on_the_sign": "they agree", "spread_eV": 0.08, "spread_as_percent_of_the_mean_size": 5}}, "explaining_quantities": {"about": "These are for the first supercell, and the charges that came out stable, except those whose energy is only an estimate. Each functional relaxes from the last one's structure, and stops once it's predicted to gain under 8 meV more (16 in r²SCAN, after its first step), so distances may be a few hundredths of an Å off its own minimum, or still the last one's. One k-point can split bonds that should be equal, by as much as 6% for a soft centre in a narrow gap, and so a splitting of that size doesn't show a real distortion. A guest's move off its site may be false too. Orbitals are Kohn–Sham ones at the supercell's one k-point, which misses the band edges, and count from that functional's own valence-band top with no correction for the cell's charge, so they aren't transition levels. The nearest atoms needn't all be bonded.", "host_band_edges_on_r²SCAN's_structure_with_the_mean_potentials_aligned": {"r²SCAN": {"valence_band_top_eV": 0.0, "conduction_band_bottom_eV": 4.98}, "HSE06": {"valence_band_top_eV": -0.69, "conduction_band_bottom_eV": 5.08}}, "host_static_permittivity_in_r²SCAN_principal_values": [7.8, 7.8, 7.8], "r²SCAN": {"moments_and_shares": "within VASP's atomic spheres", "by_charge": {"+1": {"no_atom_moved_in_this_functional": true, "nearest_atoms_Å": {"N": [1.1, 1.59], "Si": [2.19, 2.21]}, "largest_move_of_a_host_atom_Å": 0.14, "the_cell's_moment_μB": 0, "highest_filled_orbital": {"eV": -0.33, "percent_on_the_guest": 0}, "lowest_empty_orbital": {"eV": 5.17, "percent_on_the_guest": 1}}, "-1": {"no_atom_moved_in_this_functional": true, "nearest_atoms_Å": {"Si": [1.59, 1.6], "N": [2.1, 2.1]}, "largest_move_of_a_host_atom_Å": 0.19, "the_cell's_moment_μB": 0, "highest_filled_orbital": {"eV": 0.55, "percent_on_the_guest": 26}, "lowest_empty_orbital": {"eV": 5.32, "percent_on_the_guest": 0}}}}, "HSE06": {"moments_and_shares": "Hirshfeld's and Voronoi's, in our DFT code", "by_charge": {"+1": {"nearest_atoms_Å": {"N": [1.09, 1.6], "Si": [2.2, 2.2]}, "largest_move_of_a_host_atom_Å": 0.14, "the_cell's_moment_μB": 0, "highest_filled_orbital": {"eV": -0.36, "percent_on_the_guest": 0}, "lowest_empty_orbital": {"eV": 5.98, "percent_on_the_guest": 1}}, "-1": {"nearest_atoms_Å": {"Si": [1.6, 1.6], "N": [2.08, 2.1]}, "largest_move_of_a_host_atom_Å": 0.18, "the_cell's_moment_μB": 0, "highest_filled_orbital": {"eV": 0.6, "percent_on_the_guest": 29}, "lowest_empty_orbital": {"eV": 6.13, "percent_on_the_guest": 0}}}}, "DD-RSH-CAM": {"moments_and_shares": "Hirshfeld's and Voronoi's, in our DFT code", "by_charge": {"+1": {"nearest_atoms_Å": {"N": [1.08, 1.6], "Si": [2.19, 2.2]}, "largest_move_of_a_host_atom_Å": 0.13, "the_cell's_moment_μB": 0, "highest_filled_orbital": {"eV": -0.37, "percent_on_the_guest": 0}, "lowest_empty_orbital": {"eV": 7.09, "percent_on_the_guest": 1}}, "-1": {"nearest_atoms_Å": {"Si": [1.59, 1.6], "N": [2.08, 2.09]}, "largest_move_of_a_host_atom_Å": 0.18, "the_cell's_moment_μB": 0, "highest_filled_orbital": {"eV": 0.64, "percent_on_the_guest": 30}, "lowest_empty_orbital": {"eV": 7.24, "percent_on_the_guest": 0}}}}}, "structure": {"host": {"relaxed_in": "r²SCAN", "relaxed_by": "our DFT code", "cell": {"a": 7.606, "c": 2.906}, "sites": [["Si", "6h", 0.1754, 0.406, 0.25], ["N", "2c", "1/3", "2/3", 0.25], ["N", "6h", 0.3303, 0.2991, 0.25]], "starting_structure": "a measured one from the Crystallography Open Database"}, "defect_in_r²SCAN": {"supercell_vectors_Å": [[3.803, -6.587, 5.812], [-7.606, 0.0, 5.812], [-3.803, -6.587, -5.812]], "the_16_nearest_atoms_from_the_guest_by_charge_Å": {"+1": [["N", 0.01, -0.02, 1.1], ["N", 0.01, -0.02, -1.59], ["Si", -1.45, 1.07, 1.25], ["Si", 1.69, 0.7, 1.25], ["Si", -0.2, -1.82, 1.24], ["Si", -1.4, 1.03, -1.68], ["N", -1.4, 1.97, -0.22], ["Si", 1.63, 0.68, -1.68], ["Si", -0.19, -1.76, -1.68], ["N", -1.0, -2.24, -0.22], ["N", 2.45, 0.21, -0.22], ["N", -2.78, 0.0, 1.24], ["N", 1.43, 2.4, 1.24], ["N", 1.4, -2.45, 1.24], ["N", -2.78, 0.0, -1.67], ["N", 1.42, 2.39, -1.67]], "-1": [["Si", -0.81, -0.48, -1.29], ["Si", -0.82, -0.47, 1.29], ["N", -0.69, 1.26, -1.53], ["N", 0.71, -1.29, 1.49], ["N", -1.84, -1.03, 0.0], ["N", 0.72, -1.31, -1.5], ["N", -0.7, 1.28, 1.54], ["Si", 1.52, -1.66, 0.0], ["N", 1.74, 1.48, 0.0], ["Si", 0.9, 1.92, -1.46], ["Si", 0.89, 1.93, 1.46], ["N", 3.12, -0.97, -0.01], ["Si", -2.07, 2.25, -1.45], ["Si", 3.31, 0.74, 0.0], ["Si", -2.09, 2.27, 1.46], ["N", -1.68, -0.97, -2.84]]}}}, "notes": {"on all the methods": ["Charges from +1 to −1 were calculated, in a supercell of 84 atoms whose images lie 9.6 Å apart. There, at one mean-value k-point, away from Γ, VASP relaxed 38 defect structures with PBEsol, and then, with r²SCAN, the best at each charge that the defect held. A relaxation stops, often at its first step in the second functional, once it is predicted to gain under 4 meV more in the first or 8 meV in the second (16 after its first step), and that gain is counted. One that runs out of steps may have up to 50 meV left. The size correction (after Kumagai and Oba) uses a static permittivity of 7.7 to 7.8 by axis. Of the structures in PBEsol, 24 began from random places, at charges of +1 and −1. Where PBEsol left other forms near the best there, the lowest few were relaxed in r²SCAN too. Last, three in PBEsol began from the best structure of a nearby charge. That stage found no clearly lower state that is counted. Since the first supercell's size can decide between close structures, one more of them, at a charge of −1, was relaxed in r²SCAN in a larger one too. No clearly lower state came of that.", "Only its likeliest places and some random ones were calculated, so a lower one may have been missed.", "Only the nearest neighbours are listed, so longer bonds may be left out.", "Every value leaves out spin–orbit coupling, which in r²SCAN hardly changes the host's gap.", "The host was relaxed with its symmetry kept. On a coarser k-mesh that both codes took, VASP's gap with the supercell's PAW files differs from our DFT code's in HSE06 by −0.003 eV (−0.1%), and in DD-RSH-CAM by +0.005 eV (+0.1%).", "DD-RSH-CAM's share of exact exchange comes from the electronic permittivity in r²SCAN, and wasn't made self-consistent. Fitted to the screening in the random-phase approximation on r²SCAN's bands, its inverse range is 1.46 Å⁻¹.", "The search can still miss a lower structure. In 91 settled defects of a random sample, twelve further random starting structures at each charge that they held lowered the least energy at some Fermi level by over 0.1 eV in 11, in r²SCAN's first supercell. The median of those falls was 0.4 eV (17% of the gap), and the largest 1.9 eV. Counting unstable charges too, 27 of 424 states fell by over 0.1 eV. This record's values include no such further random structures.", "To scale any error here, 0.1 eV is 1.7% of this crystal's gap in HSE06. The tests and other runs of ours that the methods' notes cite mostly used earlier builds of the programs."], "on r²SCAN": ["Aligned by the mean electrostatic potential, HSE06's valence-band top lies 0.69 eV below r²SCAN's, and its conduction-band bottom 0.10 eV above r²SCAN's, whose gap is 4.98 eV with the supercell's settings. Unless it is said below, a deep level stays put while those edges move, so its depth changes by that edge's shift.", "With r²SCAN, VASP also relaxed the states that are stable or nearly so in a larger supercell, of 168 atoms whose images lie 13.2 Å apart, and corrected them likewise. That changed their energies by 0.00 eV at +1, 0.00 eV at 0 and −0.01 eV at −1. The results include those changes, while the structures are the first cell's. Any other charge takes the change of the nearest one that was repeated. Counting from the valence-band top, the first cell alone gave (+1/−1) at 3.37 eV.", "The level (+1/−1) takes more than one electron at once (negative U), and there the charge 0 lies 1.31 eV higher.", "At a charge of +1, it has 1 N at 1.10 Å. At a charge of −1, it has 2 Si at 1.60 Å.", "With the Fermi level at the valence-band top, the formation energy is 3.97 eV at a charge of 0. By these runs that charge is never stable.", "H₂ is taken as no richer than at 1000 K and 1 bar, and all else is at 0 K. With the Fermi level less than 0.70 eV above the valence-band top its energy is below zero, so it would form until it had pushed the Fermi level back.", "HSE06 often makes so wide a gap too narrow, by a few tenths of an eV or, in the widest, by over 2 eV, so levels may lie further from one edge or both than is given, and one just inside the true gap may be missed. The edges' error also passes into the formation energies of charged states, and of those with a shallow or localised carrier.", "The chemical potentials rest on energies at 0 K in r²SCAN, by our DFT code, of the elements, the host and any competing phases, each relaxed within its symmetry and searched for lower magnetic states in small cells. Those phases were picked from lists of known and predicted crystals by earlier calculations and learned potentials' estimates, so one may have been missed. Unmeasured cells that seem to be only the host with a little of the guest weren't counted."], "on HSE06": ["Our DFT code then relaxed the perfect cell and three of the defect's structures in HSE06, on the same lattice. The perfect cell's atoms hardly moved. The valence-band top and the gap of 5.77 eV are HSE06's by our DFT code for the crystal's own cell, whose atoms were relaxed likewise, but on a k-mesh and with its symmetry kept. That hardly changed the gap.", "At each structure's end our DFT code searched for a lower electronic state, with the net spin free. The atoms were held in that search, so it can miss a state that is lower only once they have moved. For the states that count it found none more than 0.03 eV lower.", "With r²SCAN, VASP also relaxed the states that are stable or nearly so in a larger supercell, of 168 atoms whose images lie 13.2 Å apart, and corrected them likewise. That changed their energies by 0.00 eV at +1, 0.00 eV at 0 and −0.01 eV at −1. HSE06 wasn't run in that cell, and its energies at those charges are given the same changes. Any other charge takes the change of the nearest one that was repeated.", "As the Fermi level rises through the gap, the defect's charge goes from +1 to −1. (+1/−1) lies 3.32 eV above the valence-band top and 2.45 eV below the conduction-band bottom. It takes more than one electron at once (negative U), and there the charge 0 lies 1.39 eV higher.", "Counting from the valence-band top, the study from r²SCAN's energies, in the same gap, has (+1/−1) at 3.36 eV.", "At a charge of +1, it has 1 N at 1.09 Å. At a charge of −1, it has 2 Si at 1.60 Å.", "The defect's own relaxation in HSE06 gained 0.01 eV at +1, 0.01 eV at 0 and 0.01 eV at −1.", "From H₂ gas at 1000 K and 1 bar, whatever else that would form, H⁺ costs −0.70 eV with the Fermi level at the valence-band top.", "HSE06 often makes so wide a gap too narrow, by a few tenths of an eV or, in the widest, by over 2 eV, so levels may lie further from one edge or both than is given, and one just inside the true gap may be missed."], "on DD-RSH-CAM": ["Our DFT code then relaxed the perfect cell and three of the defect's structures in DD-RSH-CAM, on the same lattice. The perfect cell's atoms moved by up to 0.01 Å, which gained 0.00 eV, and the defect's structures were given the same moves beforehand. The valence-band top and the gap of 6.87 eV are DD-RSH-CAM's by our DFT code for the crystal's own cell, whose atoms were relaxed likewise, but on a k-mesh and with its symmetry kept. That hardly changed the gap. DD-RSH-CAM's share of exact exchange falls from 100% at short range to 25% at long range, which is the inverse of the crystal's electronic permittivity, and is half way between at 0.3 Å.", "At each structure's end our DFT code searched for a lower electronic state, with the net spin free. The atoms were held in that search, so it can miss a state that is lower only once they have moved. For the states that count it found none more than 0.03 eV lower.", "With r²SCAN, VASP also relaxed the states that are stable or nearly so in a larger supercell, of 168 atoms whose images lie 13.2 Å apart, and corrected them likewise. That changed their energies by 0.00 eV at +1, 0.00 eV at 0 and −0.01 eV at −1. DD-RSH-CAM wasn't run in that cell, and its energies at those charges are given the same changes. Any other charge takes the change of the nearest one that was repeated.", "As the Fermi level rises through the gap, the defect's charge goes from +1 to −1. (+1/−1) lies 4.01 eV above the valence-band top and 2.86 eV below the conduction-band bottom. It takes more than one electron at once (negative U), and there the charge 0 lies 1.46 eV higher.", "Counting from the valence-band top, the study from r²SCAN's energies, in HSE06's gap of 5.8 eV, has (+1/−1) at 3.36 eV. That puts (+1/−1) 2.41 eV below HSE06's conduction-band bottom.", "At a charge of +1, it has 1 N at 1.08 Å. At a charge of −1, it has 2 Si at 1.59 Å.", "The defect's own relaxation in DD-RSH-CAM gained 0.02 eV at +1, 0.01 eV at 0 and 0.01 eV at −1.", "From H₂ gas at 1000 K and 1 bar, whatever else that would form, H⁺ costs −1.43 eV with the Fermi level at the valence-band top."]}, "run_times": ["HSE06 single point, with a search for lower states, in our DFT code (84 atoms): 217 s on 8 vCPUs (AMD EPYC).", "HSE06 relaxation, with a search for lower states, in our DFT code, 4 runs (84 to 85 atoms): 9 to 20 s each on one H200.", "HSE06 band edges of the host in our DFT code (14 atoms): 9 s on 16 vCPUs (AMD EPYC).", "HSE06 relaxation of the host's own cell in our DFT code (14 atoms): 15 s on 8 vCPUs (AMD EPYC).", "HSE06 band edges of the host in our DFT code (14 atoms): 36 s on 8 vCPUs (Intel Xeon).", "DD-RSH-CAM single point, with a search for lower states, in our DFT code (84 atoms): 264 s on 8 vCPUs (AMD EPYC).", "DD-RSH-CAM relaxation, with a search for lower states, in our DFT code, 3 runs (84 to 85 atoms): 12 to 21 s each on one H200.", "DD-RSH-CAM band edges of the host in our DFT code (14 atoms): 12 s on 16 vCPUs (AMD EPYC).", "DD-RSH-CAM relaxation of the host's own cell in our DFT code (14 atoms): 55 s on 8 vCPUs (Intel Xeon).", "DD-RSH-CAM band edges of the host in our DFT code (14 atoms): 49 s on 8 vCPUs (Intel Xeon).", "DD-RSH-CAM relaxation, with a search for lower states, in our DFT code (85 atoms): 21 s on one H100.", "HSE06 single point of a reference in our DFT code (2 atoms): 5 s on 8 vCPUs (AMD EPYC).", "DD-RSH-CAM single point of a reference in our DFT code (2 atoms): 12 s on 8 vCPUs (Intel Xeon).", "r²SCAN single point, with a search for lower states, in our DFT code, 3 runs (84 to 85 atoms): 31 to 69 s each on 8 vCPUs (AMD EPYC).", "r²SCAN single point of a reference in our DFT code (2 atoms): 4 s on 8 vCPUs (AMD EPYC)."]}